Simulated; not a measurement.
{"formula": "Mg4GaBi2", "space_group": "P1", "property": "electric field gradients and quadrupole couplings", "method": {"name": "r²SCAN", "program": "dft", "known_error": "In our tests on 74 crystals, 83 quadrupole couplings of various elements lay typically 10% from the measured ones, and within 25% four times in five, though small ones can be far off."}, "notes": ["The gradients are for atoms at rest. Vzz is the tensor's principal value of largest size. A coupling is the size of eQVzz/h, for the isotope's tabulated quadrupole moment Q (Stone, IAEA, INDC(NDS)-0833, 2021, and for Bi arXiv:2503.19488). A site's number counts its element's sites in the structure's order. The gradients are calculated with harder PAW data than usual, which can change the gradients at elements other than Bi by about a tenth.", "Spin–orbit coupling is left out, which can move the gradients at and beside Bi. In our tests it moved some heavy elements' by next to nothing, and Bi's in Bi₂Se₃ by over half."], "caution": "Some of these results are doubtful; see the notes after them.", "values": {"sites": {"Mg1": {"Vzz_1e21_V_per_m2": 0.84, "asymmetry": 0.21, "isotope": "25Mg", "quadrupole_coupling_size_MHz": 4.06, "highest_NQR_line_MHz": 1.21}, "Mg2": {"Vzz_1e21_V_per_m2": 1.48, "asymmetry": 0.08, "isotope": "25Mg", "quadrupole_coupling_size_MHz": 7.12, "highest_NQR_line_MHz": 2.13}, "Mg3": {"Vzz_1e21_V_per_m2": 0.65, "asymmetry": 0.68, "isotope": "25Mg", "quadrupole_coupling_size_MHz": 3.12, "highest_NQR_line_MHz": 0.87}, "Mg4": {"Vzz_1e21_V_per_m2": -0.62, "asymmetry": 0.36, "isotope": "25Mg", "quadrupole_coupling_size_MHz": 2.96, "highest_NQR_line_MHz": 0.868}, "Mg5": {"Vzz_1e21_V_per_m2": -0.74, "asymmetry": 0.61, "isotope": "25Mg", "quadrupole_coupling_size_MHz": 3.56, "highest_NQR_line_MHz": 1.0}, "Mg6": {"Vzz_1e21_V_per_m2": -0.8, "asymmetry": 0.45, "isotope": "25Mg", "quadrupole_coupling_size_MHz": 3.85, "highest_NQR_line_MHz": 1.11}, "Mg7": {"Vzz_1e21_V_per_m2": 0.51, "asymmetry": 0.94, "isotope": "25Mg", "quadrupole_coupling_size_MHz": 2.46, "highest_NQR_line_MHz": 0.658}, "Mg8": {"Vzz_1e21_V_per_m2": 1.6, "asymmetry": 0.86, "isotope": "25Mg", "quadrupole_coupling_size_MHz": 7.71, "highest_NQR_line_MHz": 2.09}, "Ga1": {"Vzz_1e21_V_per_m2": 8.07, "asymmetry": 0.4, "isotope": "69Ga", "quadrupole_coupling_size_MHz": 33.3, "highest_NQR_line_MHz": 17.1}, "Ga2": {"Vzz_1e21_V_per_m2": 8.21, "asymmetry": 0.13, "isotope": "69Ga", "quadrupole_coupling_size_MHz": 33.9, "highest_NQR_line_MHz": 17.0}, "Bi1": {"Vzz_1e21_V_per_m2": 46.5, "asymmetry": 0.57, "Vzz_axis": "towards a neighbouring Ga", "isotope": "209Bi", "quadrupole_coupling_size_MHz": 475, "highest_NQR_line_MHz": 77.0}, "Bi2": {"Vzz_1e21_V_per_m2": 64.3, "asymmetry": 0.1, "Vzz_axis": "at 58° to its shortest bond (to Mg)", "isotope": "209Bi", "quadrupole_coupling_size_MHz": 656, "highest_NQR_line_MHz": 109}, "Bi3": {"Vzz_1e21_V_per_m2": 36.3, "asymmetry": 0.79, "Vzz_axis": "towards a neighbouring Ga", "isotope": "209Bi", "quadrupole_coupling_size_MHz": 370, "highest_NQR_line_MHz": 58.5}, "Bi4": {"Vzz_1e21_V_per_m2": 63.9, "asymmetry": 0.34, "Vzz_axis": "towards a neighbouring Bi", "isotope": "209Bi", "quadrupole_coupling_size_MHz": 652, "highest_NQR_line_MHz": 108}}}, "structure": {"cell": {"a": 6.565, "b": 7.532, "c": 8, "alpha": 110.78, "beta": 97.96, "gamma": 105.23}, "sites": [["Mg", "1a", 0, 0, 0], ["Mg", "1a", 0.0011, 0.2816, 0.3892], ["Mg", "1a", 0.0615, 0.7785, 0.3481], ["Mg", "1a", 0.2486, 0.6823, 0.9789], ["Mg", "1a", 0.4334, 0.5138, 0.2515], ["Mg", "1a", 0.5597, 0.1109, 0.9736], ["Mg", "1a", 0.6834, 0.5343, 0.9157], ["Mg", "1a", 0.7563, -0.0015, 0.5792], ["Ga", "1a", 0.7072, 0.8752, 0.2047], ["Ga", "1a", 0.9725, 0.3894, 0.0762], ["Bi", "1a", 0.2144, 0.2484, 0.7983], ["Bi", "1a", 0.4115, 0.7125, 0.6472], ["Bi", "1a", 0.4098, 0.1062, 0.3078], ["Bi", "1a", 0.8856, 0.6341, 0.6302]], "relaxed_in": "r²SCAN", "starting_structure": "a calculated one from the Alexandria database"}, "ground_state": {"method": "r²SCAN", "program": "dft", "energy_above_hull_meV_per_atom": 144, "magnetic_order": "none"}, "notes_on_the_results": {"notes": ["By Löwdin's projections, Bi1's p orbital along the axis of Vzz holds 1.18 electrons, and the two across it 1.56 each on average; Bi2's p orbital along the axis of Vzz holds 1.12 electrons, and the two across it 1.57 each on average; Bi4's p orbital along the axis of Vzz holds 1.11 electrons, and the two across it 1.56 each on average. These counts move charge from anions to cations, so they compare only between sites with like neighbours, and to about 0.03 electron. In our tests such counts followed large changes of a gradient, but not always those of about 10%.", "At Mg1, Mg2, Mg3, Mg4, Mg5, Mg6, Mg7, Mg8, Ga1 and Ga2, a coarser mesh of k-points may change the gradient by up to a quarter, or by 0.04 × 10²¹ V/m² where it is small.", "Where the asymmetry is near 1, Vzz's sign and axis say little."]}, "run_times": {"this_property": ["r²SCAN single point with electric field gradients, 2 runs (14 atoms, 800 eV cutoff): 2.0 min (288 k-points) and 3.7 min (560 k-points) on 16 vCPUs (AMD EPYC).", "r²SCAN single point (14 atoms, 288 k-points): 67 s on 16 vCPUs (AMD EPYC).", "Together these used 1.8 vCPU-hours."]}}